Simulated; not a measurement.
{"formula": "VTe4", "space_group": "P4/mcc", "property": "effective masses", "method": {"name": "r²SCAN+rVV10 without spin–orbit coupling or phonons, as the bare bands' conductivity masses, averaged over each edge's carriers at 300 K", "program": "The DFT code and BoltzTraP2 26.3.1", "known_error": "We have no test on magnets, whose masses depend strongly on the functional."}, "notes": ["A carrier's mass is the harmonic mean over directions.", "The distance to the next band is the least at one k-point, among the states within 0.1 eV of the edge.", "Spin–orbit coupling on its heavy atoms can change the masses markedly.", "The moments are held in their order, which a real crystal may have lost at 300 K. Another order, even of nearly the same energy, can halve or double a heavy mass.", "The remaining notes are on the crystal's structure and ground state.", "r²SCAN+rVV10 can choose the wrong magnetic order, or give one to a crystal that really has none."], "caution": "Some of these results are doubtful; see the notes after them.", "structure": {"cell": {"a": 6.391, "c": 7.184}, "sites": [["V", "2a", 0, 0, 0.25], ["Te", "8m", 0.1408, 0.3173, 0]], "relaxed_in": "r²SCAN+rVV10", "starting_structure": "a calculated one, made by putting other elements into a structure from the Materials Project or the Crystallography Open Database and relaxing it with the learned potential PET-OMat"}, "values": {"electron_mass_mₑ": 0.47, "electron_masses_by_direction_mₑ": {"in the ab plane": 0.34, "along c": 1.8}, "electron_density_of_states_mass_mₑ": 1.3, "effective_density_of_conduction_states_at_300_K_per_cm3": 3.5e+19, "distance_to_the_next_conduction_band_of_its_spin_eV": 0.47, "hole_mass_mₑ": 0.46, "hole_masses_by_direction_mₑ": {"in the ab plane": 0.31, "along c": 14}, "hole_density_of_states_mass_mₑ": 4.2, "effective_density_of_valence_states_at_300_K_per_cm3": 2.2e+20, "distance_to_the_next_valence_band_of_its_spin_eV": 0.0}, "ground_state": {"method": "r²SCAN+rVV10", "program": "dft", "energy_above_hull_meV_per_atom": 86, "magnetic_order": "antiferromagnetic"}, "notes_on_the_results": {"notes": ["The real crystal may be a metal, without these band edges.", "The magnetic cell is twice as large as the crystal's primitive cell. That folds the bands, so the next band can be the same one, brought from another wavevector.", "The remaining notes are on the crystal's structure and ground state.", "Learned potentials relaxed some other structures of this formula and put them higher, and DFT didn't calculate them, so one may still be lower.", "Calculated moments can open a gap as narrow as this crystal's in one that is really a metal, as r²SCAN's do in TaSe₂, though a real gap may also be wider."]}, "run_times": {"this_property": ["r²SCAN+rVV10 single point with band energies, 7 runs (20 atoms, 160 k-points, spin-polarised): from 19 s (bands at 1 k-point) to 3.1 min (bands at 320 k-points) on 16 vCPUs (AMD EPYC), summing to 9.7 min.", "BoltzTraP2, band interpolation and Boltzmann transport (20 atoms, 20 bands, 576 irreducible k-points): 9 s on 4 vCPUs (Intel Xeon).", "Together these used 2.6 vCPU-hours."]}}